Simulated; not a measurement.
{"formula": "GaTe", "space_group": "C2/m", "property": "the phonon spectrum, its stability, and the vibrational entropy and zero-point energy", "method": {"name": "harmonic phonons, starting from the crystal as relaxed in r²SCAN+rVV10", "program": "dft", "settings": {"functional": "r2SCAN"}, "run_in": "r²SCAN+rVV10", "as_run": ["Harmonic phonons with r²SCAN+rVV10, by frozen waves at 6 distinct wavevectors, interpolated by phonopy from a superlattice that is at least 8 Å across. The LO–TO splitting is from Born charges and ε∞ found by perturbation theory with r²SCAN."], "by_quantity": ["standard entropy: r²SCAN+rVV10, harmonic, at 298 K", "heat capacity: r²SCAN+rVV10, harmonic, at constant volume, at 298 K", "highest phonon at Γ without LO–TO splitting: r²SCAN+rVV10, harmonic"], "in_general": "Force constants come from frozen waves, after relaxing the crystal again if the functional is another, and the LO–TO splitting from Born charges. Anharmonicity is left out, so a structure that heat keeps stable can have imaginary modes. Soft modes depend strongly on the cell, and therefore on the functional. Nine in ten simple crystals' entropies lie within 6% of measured ones (76 tests; CRC Handbook; Robie and Hemingway, 1995). The DFT code gives the forces and Born charges. Our own scripts find the force constants and frequencies at the calculated wavevectors. phonopy interpolates between them, and the scripts sum over its modes."}, "notes": ["Harmonic phonons with r²SCAN+rVV10, by frozen waves at 6 distinct wavevectors, interpolated by phonopy from a superlattice that is at least 8 Å across. The LO–TO splitting is from Born charges and ε∞ found by perturbation theory with r²SCAN.", "Dispersion: every mode's frequency in cm⁻¹ along three lines from Γ, in the reciprocal axes of the conventional cell, up to the wave that doubles the primitive cell. A point with * is interpolated. At ζ = 0 the modes have the field of a long wave along that line. On a superlattice under 10 Å across, a low mode with * can be off by half or more, as one was in HfVGe."], "structure": {"cell": {"a": 17.595, "b": 4.084, "c": 10.542, "beta": 105.27}, "sites": [["Ga", "4i", 0.0629, 0, 0.0825], ["Ga", "4i", 0.2604, 0, 0.6987], ["Ga", "4i", 0.3623, 0, 0.5829], ["Te", "4i", 0.0409, 0, 0.3254], ["Te", "4i", 0.3395, 0, 0.3248], ["Te", "4i", 0.345, 0, 0.9481]], "relaxed_in": "r²SCAN+rVV10", "starting_structure": "a measured one from the Crystallography Open Database"}, "values": {"has_no_imaginary_phonon_by_r²SCAN+rVV10": true, "lowest_optical_phonon_at_Γ_(negative_if_imaginary)_by_r²SCAN+rVV10_in_cm⁻¹": 41, "highest_phonon_at_Γ_without_the_LO_shift_by_r²SCAN+rVV10_in_cm⁻¹": 285, "lowest_phonon_among_the_waves_that_double_the_cell_(negative_if_imaginary)_by_r²SCAN+rVV10_in_cm⁻¹": 11, "most_imaginary_phonon_(negative_or_0_if_there_is_none)_by_r²SCAN+rVV10_in_cm⁻¹": 0, "top_of_the_phonon_spectrum_by_r²SCAN+rVV10_in_cm⁻¹": 285, "mean_phonon_frequency_by_r²SCAN+rVV10_in_cm⁻¹": 135, "ratio_of_the_lowest_phonon_gap's_upper_edge_to_its_lower_(1_if_there_is_no_gap)_by_r²SCAN+rVV10": 1.09, "zero-point_energy_by_r²SCAN+rVV10_in_meV_per_atom": 25.0, "vibrational_entropy_at_298_K_by_r²SCAN+rVV10_in_J/(K·mol_of_atoms)": 40.5, "harmonic_heat_capacity_at_298_K_by_r²SCAN+rVV10_in_J/(K·mol_of_atoms)": 23.9}, "notes_on_the_results": {"notes": ["Stability: no mode is imaginary at the wavevectors that were calculated, and the interpolation finds none between them, though it can miss a weak instability to a uniform strain.", "At Γ the optical modes are at 41, 42, 42, 52, 53, 57, 65, 67, 70, 77, 92, 93, 110, 116, 116, 143, 154, 161, 165, 167, 170, 172, 176, 177, 179, 197, 206, 210, 213, 216, 269, 277 and 285 cm⁻¹. That is without the field of a longitudinal wave, which raises no mode above the highest. No mode elsewhere is higher.", "On the zone's boundary, where a wave doubles the cell, the lowest mode at each point is 11 cm⁻¹ at q = (0, 0, 1/2), 18 cm⁻¹ at q = (1, 0, 0), 19 cm⁻¹ at q = (1, 0, 1/2), 44 cm⁻¹ at q = (1/2, 1/2, 0) and 48 cm⁻¹ at q = (1/2, 1/2, 1/2). The softest has 70% of its kinetic energy on Te and 30% on Ga. Here q is in the reciprocal axes of the conventional cell.", "Branches, with each element's share of their kinetic energy: 18 from 0 to 127 cm⁻¹ (70% Te, 30% Ga); 15 from 139 to 217 cm⁻¹ (65% Ga, 35% Te); 3 from 267 to 285 cm⁻¹ (95% Ga). The widest gap between them spans 50 cm⁻¹. The lowest gap runs from 127 to 139 cm⁻¹, and the frequency of its upper edge is 1.09 times that of its lower edge.", "The mean frequency is 135 cm⁻¹. By element it is 162 for Ga and 107 for Te. At 298 K the root-mean-square displacement along one axis, averaged over all directions, is 0.124 Å for Ga and 0.120 Å for Te. The displacements are rough, since they rest on long waves that slide layers, chains or molecules past one another.", "The zero-point energy is 25.0 meV per atom, and the vibrational free energy, with it, is −45 meV per atom at 298 K, −201 at 600 K and −468 at 1000 K. At 298 K the entropy is 40.5 and the heat capacity at constant volume 23.9 J/(K·mol of atoms), which is 96% of 3R. These leave out anharmonicity and thermal expansion.", "Along (ζ, 0, 0), ζ = 0: 0 (×3), 41, 42, 42, 52, 53, 57, 65, 67, 70, 77, 92, 93, 110, 116, 116, 148, 154, 161, 165, 167, 170, 172, 176, 177, 180, 203, 208, 210, 213, 216, 269, 277, 285; ζ = 1/2*: 13, 19, 25, 33, 40, 49, 55, 55, 57, 65, 65, 69, 75, 90, 92, 109, 112, 119, 148, 154, 160, 164, 167, 169, 172, 177, 177, 182, 204, 208, 209, 212, 215, 269, 278, 284; ζ = 1: 18, 26, 30, 36, 45, 48, 55, 56, 59, 64, 64, 68, 72, 88, 89, 109, 110, 121, 148, 154, 159, 163, 166, 168, 172, 178, 178, 184, 205, 207, 208, 213 (×2), 269, 278, 283.", "Along (0, ζ, 0), ζ = 0: 0 (×3), 41, 42, 42, 52, 53, 57, 65, 67, 70, 77, 92, 93, 110, 116, 116, 143, 154, 161, 165, 167, 170, 172, 177, 180, 197, 200, 206, 210, 213, 216, 269, 277, 285; ζ = 1/2*: 49, 50, 50, 54, 56, 61, 67, 71, 73, 81, 83, 88, 91, 97, 98, 118, 122, 127, 140, 153, 154, 172, 175, 176, 177, 180, 181, 193, 193, 197, 199, 205, 206, 268, 277, 277; ζ = 1: 18, 26, 30, 36, 45, 48, 55, 56, 59, 64, 64, 68, 72, 88, 89, 109, 110, 121, 148, 154, 159, 163, 166, 168, 172, 178, 178, 184, 205, 207, 208, 213 (×2), 269, 278, 283.", "Along (0, 0, ζ), ζ = 0: 0 (×3), 41, 42, 42, 52, 53, 57, 65, 67, 70, 77, 92, 93, 110, 116, 116, 149, 154, 164, 165, 167, 170, 172, 176, 177, 180, 202, 210, 210, 213, 217, 269, 277, 285; ζ = 1/4*: 9, 12, 27, 30, 38, 46, 54, 56, 57, 65, 68, 70, 74, 91, 92, 109, 112, 119, 149, 155, 161, 165, 167, 170, 172, 176, 177, 182, 202, 209, 210, 213, 217, 269, 278, 284; ζ = 1/2: 11, 20, 26, 32, 42, 44, 55, 58, 61, 65, 66, 70, 72, 90, 91, 109, 110, 121, 149, 156, 159, 165, 167, 170, 172, 176, 177, 185, 202, 209, 210, 212, 217, 269, 279, 283."]}, "run_times": {"this_calculation": ["r²SCAN+rVV10 single point (12 atoms, 80 k-points): 3.0 min on 4 vCPUs (Intel Xeon).", "r²SCAN+rVV10 single point, 96 runs: from 52 s (12 atoms, 80 k-points) to 6.9 min (24 atoms, 40 k-points) on 16 vCPUs (Intel Xeon), summing to 5.2 h.", "r²SCAN DFPT permittivity and Born charges with their ground state (12 atoms, 60 k-points, 576-point k-mesh for the field's response in a reduced basis): 11 min on 16 vCPUs (Intel Xeon).", "phonopy, phonon spectrum and thermal properties from given force constants (12 atoms): 11 s on 4 vCPUs (Intel Xeon).", "phonopy, phonon dispersion from given force constants (12 atoms): 2 s on 4 vCPUs (Intel Xeon).", "Together these used 87 vCPU-hours."]}}